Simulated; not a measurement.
{"formula": "SrCuF6", "space_group": "P-1", "property": "dielectric response", "method": {"name": "r²SCAN finite displacements for the vibrations and the Born charges, by forces and Berry phases, and HSE06 perturbation theory for the electronic permittivity, at 0 K, in its magnetic order", "program": "dft", "known_error": "In our tests of this method on magnetic insulators in which HSE06 gave a value, most of them with a U, the electronic permittivity was typically 5% from the measured one (12 crystals, whose mean errors reached 10%), and the static one typically 7% (15, many measured at room temperature, whose mean errors reached 21%)."}, "notes": ["Perturbation theory here doesn't take r²SCAN with spin, so the electronic permittivity is HSE06's, on the same structure.", "The indices and the reflectance, at normal incidence, hold well below the gap and above the vibrations, and the polarisability is by Clausius and Mossotti's relation. A single permittivity is a mean over directions, and the single index and the reflectance follow from the mean electronic permittivity. The principal indices are listed lowest first, and the birefringence is their spread.", "Tensors have x along a and y in the plane of a and b, and a Born tensor is that of the atom at its site's listed position, with a row for each direction of the field. An element's sites are numbered in the structure's order.", "The listed frequencies are harmonic, at Γ and transverse, with each degenerate set given once. Stability away from Γ wasn't calculated.", "The remaining notes are on the crystal's structure and ground state.", "r²SCAN can choose the wrong magnetic order, or give one to a crystal that really has none."], "caution": "Some of these results are doubtful; see the notes after them.", "structure": {"cell": {"a": 4.485, "b": 4.69, "c": 5.968, "alpha": 103.17, "beta": 127.47, "gamma": 81.5}, "sites": [["Sr", "1a", 0, 0, 0], ["Cu", "1g", 0, 0.5, 0.5], ["F", "2i", 0.0857, 0.5636, 0.2605], ["F", "2i", 0.2939, 0.1839, 0.5568], ["F", "2i", 0.3961, 0.7477, 0.8227]], "relaxed_in": "r²SCAN", "starting_structure": "a calculated one from the Alexandria database"}, "values": {"static_permittivity": 9.94, "electronic_permittivity": 3.5, "ionic_permittivity": 6.45, "refractive_index": 1.87, "principal_refractive_indices": [1.77, 1.816, 2.017], "birefringence": 0.247, "reflectance_below_the_gap": 0.092, "electronic_polarisability_Å3_per_formula_unit": 10.5, "static_permittivity_tensor": [[8.86, 0.21, 1.05], [0.21, 10.6, -0.7], [1.05, -0.7, 10.4]], "electronic_permittivity_tensor": [[3.29, 0.01, 0.06], [0.01, 3.56, 0.46], [0.06, 0.46, 3.64]], "born_charges_e": [{"site": "Sr", "mean": 2.85, "tensor": [[2.84, 0.12, -0.18], [-0.14, 2.79, 0.11], [0.01, 0.34, 2.91]]}, {"site": "Cu", "mean": 2.15, "tensor": [[2.1, -0.16, 0.08], [0.04, 2.26, 0.51], [-0.3, 0.02, 2.11]]}, {"site": "F1", "mean": -0.71, "tensor": [[-0.78, -0.33, 0.57], [-0.21, -0.52, 0.1], [0.54, 0.28, -0.84]]}, {"site": "F2", "mean": -0.7, "tensor": [[-0.65, 0.52, -0.21], [0.67, -0.98, 0.03], [-0.07, 0.04, -0.46]]}, {"site": "F3", "mean": -1.09, "tensor": [[-1.04, -0.17, -0.31], [-0.41, -1.02, -0.43], [-0.32, -0.51, -1.21]]}], "infrared_active_frequencies_cm-1": [89, 108, 154, 222, 243, 256, 296, 302, 347, 460, 616, 619], "permittivity_that_each_adds": [2.56, 1.7, 1.38, 0.08, 0.11, 0.01, 0.02, 0.01, 0.02, 0.31, 0.13, 0.12], "other_optical_frequencies_cm-1": [82, 143, 172, 278, 284, 296, 342, 400, 543], "highest_polar_longitudinal_frequency_cm-1": 656}, "ground_state": {"method": "r²SCAN", "program": "dft", "energy_above_hull_meV_per_atom": 0, "magnetic_order": "antiferromagnetic"}, "notes_on_the_results": {"notes": ["Of the 6.45 that the ions add to the mean permittivity, 2.56 comes from the vibration at 89 cm⁻¹ (kinetic energy 66% Sr, 21% F and 12% Cu), 1.70 from that at 108 cm⁻¹ (65% Sr, 22% F and 13% Cu) and 1.38 from that at 154 cm⁻¹ (66% Sr and 24% F). The polar vibrations' mean frequency, weighted by what each adds and taken over inverse squares, is 110 cm⁻¹.", "The lowest optical vibration's kinetic energy is 100% F, and the highest one's 60% F and 40% Cu.", "Where the gap without exact exchange is narrow or closed, as it is here, HSE06's electronic permittivity can be far off.", "The structure's symmetry forbids piezoelectricity.", "A comparison in PBEsol, with a U of 7 eV on Cu, on the crystal relaxed again, gave no result. In PBEsol+U the least direct gap is only 0.27 eV, under our limit of 0.3 eV, below which the response to a field may not be converged. That relaxation, and any run in PBEsol with phonons or Berry phases, count in this record's times, but not in its values.", "The remaining notes are on the crystal's structure and ground state.", "The crystal's relaxation moved far from the starting structure.", "Without a U, the gap in r²SCAN of a compound with moments on an open d shell can be several times too narrow."]}, "run_times": {"this_property": ["r²SCAN finite-difference Γ-point phonons with their ground state (16 atoms, 224 k-points, spin-polarised): 20 min on 16 vCPUs (Intel Xeon).", "r²SCAN single point with Berry-phase polarisation, 25 runs (16 atoms, 336 k-points, spin-polarised): 26 to 91 s each on 16 vCPUs, summing to 24 min.", "HSE06 single point (16 atoms, 48 k-points, spin-polarised): 73 s on 16 vCPUs (Intel Xeon).", "HSE06 DFPT permittivity and Born charges with their ground state (16 atoms, 48 k-points, further k-points of its own for the field's response, spin-polarised): 6.6 min on 32 vCPUs (AMD EPYC).", "PBEsol+U single point, 12 runs (16 atoms, spin-polarised): from 10 s (30 k-points, light settings) to 24 s (48 k-points) on 4 vCPUs (Intel Xeon), summing to 3.3 min.", "PBEsol+U single point, 2 runs (16 atoms, spin-polarised): 24 s (240 k-points) and 25 s (216 k-points) on 16 vCPUs (Intel Xeon).", "PBEsol+U search for the lowest filling of the orbitals, 2 runs (16 atoms, 18 k-points, spin-polarised, light settings): 19 to 82 s each on 4 vCPUs (Intel Xeon).", "PBEsol+U relaxation (16 atoms, 100 k-points, spin-polarised, 7 steps): 21 s on 16 vCPUs (Intel Xeon).", "PBEsol+U single point with band energies, 2 runs (16 atoms, 216 k-points, spin-polarised): 12 s (bands at 45 k-points) and 36 s (bands at 358 k-points) on 16 vCPUs (Intel Xeon).", "Together these used 16 vCPU-hours."]}}